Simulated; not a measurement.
{"subject": "A step of wet etching: the Si–O bond of Si(OSiH₃)(OH)F–OSiH₃, attacked in water by OH⁻, with 3 further water molecules", "context": "The cluster is a free molecule that stands for one site of SiO₂, with no lattice to hold it. The etchant is met in TMAH, KOH and ammonia baths. Clusters and etchants are crossed systematically, so this needn't be a workable etch, and one step's rate isn't a film's etch rate.", "cluster_smiles": "O[Si:1](F)(O[SiH3])[O:2][SiH3]", "etchant_smiles": "[OH-:3]", "numbered_atoms": "1 is the centre, 2 leaves it, and 3 or an atom like it attacks. Protons on N, O, S and halogens are free to move, so the names are of the starting forms.", "total_charge": -1, "method": {"search": "A learned potential (OrbMol-v2), with a correction for the solvent that we fitted to DFT, searched at random for the complexes, intermediates and saddles, with protons passing directly or by way of the other molecules. It kept only paths on which the named etchant breaks the named bond, though a water may bind the centre too, and which leave the cluster's other bonds whole. So an attack by another of the molecules, on another bond or on a capping group may be faster. Most of that search ran on a quicker network that we taught to copy the potential, which then refined the lowest. All structures are closed shells, so no path by way of radicals, or of the solid's own electrons and holes, was searched.", "structures_and_vibrations": "B3LYP-D4 in PySCF, in a C-PCM continuum of water with SMD's radii (but at least 2 Å for metals), then converged the lowest candidates, followed each saddle downhill to both its ends by relaxations in short steps, and gave the vibrations, by differences of its forces. Its basis is def2-SVP on H to F, and def2-TZVP on heavier atoms without the main groups' f functions, with diffuse functions on N, chalcogens and halogens. Every structure, vibration and energy here is from DFT or beyond. ", "energies": "Final energies are single points by PySCF, in the def2-TZVPD basis with density fitting, in SMD's continuum of water at 25 °C, with SMD18's radii for Br and I and at least 2 Å for each metal. Elements past Kr have def2's scalar-relativistic core potentials, and there is no other relativity, no spin–orbit coupling and no counterpoise correction. The second continuum is C-PCM, with 1.2 times the van der Waals radii (1.32 Å for H, and at least 2.4 Å for metals) and no surface tensions. The values in a vacuum are on the same structures. There most ions with two or more negative charges don't bind their last electrons, which only the basis holds in. CCSD(T) is a composite estimate of its basis limit in a vacuum, with ωB97M-V's solvation energy added: Hartree–Fock in quadruple zeta, MP2's correlation extrapolated from triple and quadruple zeta (both by PySCF), and Psi4's DLPNO-CCSD(T) less its local MP2 in triple zeta, with its normal cut-offs, but for a tight one on pairs and looser ones on triples. The bases are jun-cc-pV(n+d)Z for H, B to F and Al to Cl, cc-pwCVnZ for the d block, and aug-cc-pwCVnZ less its highest diffuse shell for the heavier p block, with core potentials from Cu on. The d block's outer cores and the heavier p block's d shells are correlated, and other cores are frozen. On 14 small reactions of ours, the local approximation was 0.014 eV (0.6% of their mean size) from canonical CCSD(T) on average, and at most 0.04 eV (3%), and bound every complex a little too weakly.", "charges_and_bond_orders": "Charges, Wiberg's bond orders (both in intrinsic atomic orbitals) and frontier levels are ωB97M-V's in SMD. Atoms are numbered by their lines in that point's own structure, and angles are in degrees.", "free_energies": "A free energy adds to each method's energy the zero-point and thermal terms of a rigid rotor and harmonic oscillator, with Grimme's free-rotor entropy for soft modes, at 1 mol/L. Each state is the lowest arrangement that was found for it, with no symmetry number or entropy of conformers, so values are for one bond. Changes of conformer and of hydrogen bonds, the moves of protons away from an intermediate's centre or within the reactants' and products' complexes, and a metal's uptake of water are all taken to be fast.", "barriers_and_rates": "The barrier is the largest rise in free energy along the path, from the separate reactants, their complex, or any intermediate that is reached before that rise's top. B3LYP-D4, with estimated thermal terms, judges which minima off the path are so reached. But where such a minimum seemed deep enough to raise the barrier, and its way in lay within about 30 kJ/mol of that top, ωB97M-V at 25 °C settles it for all methods. Every method's barrier is along the path that is lowest by ωB97M-V, which needn't be its own lowest. Rates are Eyring's, with no tunnelling or recrossing. The continuum is that of pure water at 25 °C at every temperature, which is a rough stand-in for a hot or concentrated bath, and its own entropy is counted in the energy. Bringing molecules together costs a gas's entropy here, so a barrier from the separate reactants probably grows too fast with temperature, by roughly 15 kJ/mol in 100 K, and these rates give no reliable activation energy."}, "known_errors": "These calculations missed their check against measurements, in every method. On 31 measured rates of molecules in water, ωB97M-V's barriers are 13 kJ/mol (17%) off on average, which is over a hundredfold in rate. It orders 49 of 53 clearly different pairs of molecules' rates rightly, but its differences are about as far off as the measured ones are large. Against 19 etch rates of Si, Ge and their compounds, each taken as one site's barrier, it's 27 kJ/mol (30%) off, and orders only 16 of 21 clear pairs rightly, so it doesn't predict selectivities. Its 22 activation energies are 30 kJ/mol (51%) too low on average. No molecule tested an oxidation, fluoride's attack on Si, or any bond of Si or Ge but Si–O, and nothing tested HfO₂, ZrO₂, a low-k film or any III–V compound but AlN. For Si–O bonds, ωB97M-V's barriers are 13 kJ/mol (19%) too high on average for four methylsiloxanes with H₃O⁺ and OH⁻, but 30 (30%) too low against six etch rates of silica. Water's own path also runs in such a bath, so a barrier above water's doesn't mean that this etchant slows the step. In our own tests, three new searches in place of the one, with an earlier and less thorough way of following them up, moved 102 barriers by 4 kJ/mol (6%) on average, 13 of them by over 10, and by at most 26. Converging and vibrating the structures again in a triple-zeta basis on every atom moved 21 smaller cases' barriers by 1.2 kJ/mol (1.4%) on average, and by at most 4. The forces leave out the grid's response. Adding it, on a finer grid, moved 34 structures' free energies by 0.3 kJ/mol on average (0.4% of a typical barrier), and by at most 3.", "separate_reactants": {"about": "The zero of every level is the cluster alone at 1 mol/L, and the etchant together with its waters at 1 mol/L, each in the continuum.", "cluster": {"centre": "Si2", "centre's_charge": 2.02, "centre's_neighbours": [{"atoms": "Si2–O6", "group": "O(Si), which leaves", "length_ang": 1.603, "bond_order": 0.75, "charge": -1.02, "hydrogen_bonds_accepted": 0}, {"atoms": "Si2–O1", "group": "OH", "length_ang": 1.622, "bond_order": 0.77, "charge": -0.91, "hydrogen_bonds_accepted": 0, "angle_from_the_leaving_atom": 109}, {"atoms": "Si2–F3", "group": "F", "length_ang": 1.608, "bond_order": 0.62, "charge": -0.58, "hydrogen_bonds_accepted": 0, "angle_from_the_leaving_atom": 107}, {"atoms": "Si2–O4", "group": "O(Si)", "length_ang": 1.606, "bond_order": 0.75, "charge": -1.02, "hydrogen_bonds_accepted": 0, "angle_from_the_leaving_atom": 113}], "highest_filled_eV": -11.228, "lowest_empty_eV": 0.647}, "etchant_with_its_waters": {"molecules": "OH⁻ + 3 H₂O", "highest_filled_eV": -9.85}}, "mechanism": "associative: the centre takes a new group, and the bond breaks afterwards", "lowest_path_found": [{"point": "the reactants' complex", "molecules": "Si₃H₆O₃F⁻ + 4 H₂O", "free_energy_at_25_C_kJ_per_mol": {"ωB97M-V": -28.3, "PBE0-D3(BJ)": -28.0, "r²SCAN-D4": -29.7, "LC-ωPBE-D3(BJ)": -24.4, "CCSD(T)": -28.3, "ωB97M-V in C-PCM": -27.9}, "energy_without_thermal_terms_by_ωB97M-V_kJ_per_mol": -99.2, "centre": "Si2", "centre's_charge": 1.94, "centre's_neighbours": [{"atoms": "Si2–O6", "group": "O(Si), which leaves", "length_ang": 1.634, "bond_order": 0.7, "charge": -1.02, "hydrogen_bonds_accepted": 0}, {"atoms": "Si2–O1", "group": "O", "length_ang": 1.577, "bond_order": 0.95, "charge": -1.05, "hydrogen_bonds_accepted": 3, "angle_from_the_leaving_atom": 114}, {"atoms": "Si2–F3", "group": "F", "length_ang": 1.623, "bond_order": 0.6, "charge": -0.6, "hydrogen_bonds_accepted": 0, "angle_from_the_leaving_atom": 104}, {"atoms": "Si2–O4", "group": "O(Si)", "length_ang": 1.633, "bond_order": 0.7, "charge": -1.02, "hydrogen_bonds_accepted": 0, "angle_from_the_leaving_atom": 108}]}, {"point": "saddle 1", "what": "Between the two ends of its descents, Si2–O9 forms.", "unstable_mode_per_cm": "60i", "that_mode_mostly_changes": ["Si2–O9"], "free_energy_at_25_C_kJ_per_mol": {"ωB97M-V": 31.0, "PBE0-D3(BJ)": 35.4, "r²SCAN-D4": 23.7, "LC-ωPBE-D3(BJ)": 39.9, "CCSD(T)": 40.1, "ωB97M-V in C-PCM": 26.0}, "energy_without_thermal_terms_by_ωB97M-V_kJ_per_mol": -48.8, "centre": "Si2", "centre's_charge": 1.97, "centre's_neighbours": [{"atoms": "Si2–O6", "group": "O(Si), which leaves", "length_ang": 1.622, "bond_order": 0.72, "charge": -1.02, "hydrogen_bonds_accepted": 0}, {"atoms": "Si2–O1", "group": "OH", "length_ang": 1.611, "bond_order": 0.81, "charge": -0.93, "hydrogen_bonds_accepted": 0, "angle_from_the_leaving_atom": 118}, {"atoms": "Si2–F3", "group": "F", "length_ang": 1.633, "bond_order": 0.58, "charge": -0.61, "hydrogen_bonds_accepted": 0, "angle_from_the_leaving_atom": 101}, {"atoms": "Si2–O4", "group": "O(Si)", "length_ang": 1.621, "bond_order": 0.72, "charge": -1.02, "hydrogen_bonds_accepted": 0, "angle_from_the_leaving_atom": 114}, {"atoms": "Si2–O9", "group": "OH", "length_ang": 2.731, "bond_order": 0.1, "charge": -0.91, "hydrogen_bonds_accepted": 2, "angle_from_the_leaving_atom": 79}]}, {"point": "intermediate 1", "what": "an adduct", "molecules": "Si₃H₈O₄F⁻ + 3 H₂O", "free_energy_at_25_C_kJ_per_mol": {"ωB97M-V": -28.7, "PBE0-D3(BJ)": -19.5, "r²SCAN-D4": -26.3, "LC-ωPBE-D3(BJ)": -21.1, "CCSD(T)": -23.8, "ωB97M-V in C-PCM": -33.3}, "energy_without_thermal_terms_by_ωB97M-V_kJ_per_mol": -115.2, "centre": "Si2", "centre's_charge": 1.9, "centre's_neighbours": [{"atoms": "Si2–O6", "group": "O(Si), which leaves", "length_ang": 1.675, "bond_order": 0.65, "charge": -1.01, "hydrogen_bonds_accepted": 0}, {"atoms": "Si2–O1", "group": "OH", "length_ang": 1.685, "bond_order": 0.68, "charge": -0.88, "hydrogen_bonds_accepted": 1, "angle_from_the_leaving_atom": 119}, {"atoms": "Si2–F3", "group": "F", "length_ang": 1.768, "bond_order": 0.46, "charge": -0.65, "hydrogen_bonds_accepted": 0, "angle_from_the_leaving_atom": 89}, {"atoms": "Si2–O4", "group": "O(Si)", "length_ang": 1.742, "bond_order": 0.55, "charge": -1.02, "hydrogen_bonds_accepted": 1, "angle_from_the_leaving_atom": 91}, {"atoms": "Si2–O10", "group": "OH", "length_ang": 1.687, "bond_order": 0.68, "charge": -0.88, "hydrogen_bonds_accepted": 1, "angle_from_the_leaving_atom": 120}]}, {"point": "saddle 2", "what": "Between the two ends of its descents, Si2–O6 breaks.", "unstable_mode_per_cm": "178i", "that_mode_mostly_changes": ["Si2–O6"], "free_energy_at_25_C_kJ_per_mol": {"ωB97M-V": 8.6, "PBE0-D3(BJ)": 13.8, "r²SCAN-D4": 5.1, "LC-ωPBE-D3(BJ)": 17.1, "CCSD(T)": 14.8, "ωB97M-V in C-PCM": 3.6}, "energy_without_thermal_terms_by_ωB97M-V_kJ_per_mol": -73.6, "centre": "Si2", "centre's_charge": 1.94, "centre's_neighbours": [{"atoms": "Si2–O6", "group": "O(Si), which leaves", "length_ang": 2.357, "bond_order": 0.2, "charge": -1.03, "hydrogen_bonds_accepted": 2}, {"atoms": "Si2–O1", "group": "OH", "length_ang": 1.631, "bond_order": 0.78, "charge": -0.93, "hydrogen_bonds_accepted": 0, "angle_from_the_leaving_atom": 85}, {"atoms": "Si2–F3", "group": "F", "length_ang": 1.65, "bond_order": 0.55, "charge": -0.62, "hydrogen_bonds_accepted": 0, "angle_from_the_leaving_atom": 175}, {"atoms": "Si2–O4", "group": "O(Si)", "length_ang": 1.636, "bond_order": 0.69, "charge": -1.02, "hydrogen_bonds_accepted": 0, "angle_from_the_leaving_atom": 84}, {"atoms": "Si2–O8", "group": "OH", "length_ang": 1.644, "bond_order": 0.75, "charge": -0.91, "hydrogen_bonds_accepted": 0, "angle_from_the_leaving_atom": 80}], "other_imaginary_modes_counted_as_real_per_cm": ["9i"]}, {"point": "the products' complex", "molecules": "Si₂H₄O₃F⁻ + SiH₄O + 3 H₂O", "free_energy_at_25_C_kJ_per_mol": {"ωB97M-V": -23.0, "PBE0-D3(BJ)": -24.2, "r²SCAN-D4": -28.1, "LC-ωPBE-D3(BJ)": -20.0, "CCSD(T)": -18.7, "ωB97M-V in C-PCM": -23.3}, "energy_without_thermal_terms_by_ωB97M-V_kJ_per_mol": -97.6, "centre": "Si2", "centre's_charge": 1.93, "centre's_neighbours": [{"atoms": "Si2–O6", "group": "OH(Si), which leaves", "length_ang": 3.531, "bond_order": 0, "charge": -0.95, "hydrogen_bonds_accepted": 0}, {"atoms": "Si2–O1", "group": "OH", "length_ang": 1.63, "bond_order": 0.77, "charge": -0.95, "hydrogen_bonds_accepted": 0}, {"atoms": "Si2–F3", "group": "F", "length_ang": 1.629, "bond_order": 0.59, "charge": -0.6, "hydrogen_bonds_accepted": 0}, {"atoms": "Si2–O4", "group": "O(Si)", "length_ang": 1.638, "bond_order": 0.69, "charge": -1.02, "hydrogen_bonds_accepted": 0}, {"atoms": "Si2–O9", "group": "O", "length_ang": 1.584, "bond_order": 0.93, "charge": -1.04, "hydrogen_bonds_accepted": 3}]}], "barrier": {"at_25_C_kJ_per_mol": {"ωB97M-V": 59.3, "PBE0-D3(BJ)": 63.4, "r²SCAN-D4": 53.4, "LC-ωPBE-D3(BJ)": 64.2, "CCSD(T)": 68.4, "ωB97M-V in C-PCM": 53.9}, "range_over_the_methods_kJ_per_mol": 15.0, "that_range_as_percent_of_ωB97M-V's_barrier": 25, "by_ωB97M-V_it_runs": "from the reactants' complex to saddle 1", "its_parts_by_ωB97M-V_kJ_per_mol": {"energy_in_a_vacuum": 29.7, "the_continuum": 20.7, "zero_point_energy": -1.1, "thermal_enthalpy": -7.6, "minus_T_times_entropy": 17.6}, "the_same_rise_by_the_structures'_B3LYP-D4_kJ_per_mol": 69.3}, "rates": [{"celsius": 25, "barrier_by_ωB97M-V_kJ_per_mol": 59.3, "log10_of_the_rate_per_second_with_1_mol_per_L_of_etchant": {"ωB97M-V": 2.4, "PBE0-D3(BJ)": 1.7, "r²SCAN-D4": 3.4, "LC-ωPBE-D3(BJ)": 1.5, "CCSD(T)": 0.8, "ωB97M-V in C-PCM": 3.3}, "log10_of_the_dilute_rate_constant_from_the_separate_reactants_by_ωB97M-V_L_per_mol_s": 7.4}, {"celsius": 80, "barrier_by_ωB97M-V_kJ_per_mol": 61.5, "log10_of_the_rate_per_second_with_1_mol_per_L_of_etchant": {"ωB97M-V": 3.8, "PBE0-D3(BJ)": 3.2, "r²SCAN-D4": 4.7, "LC-ωPBE-D3(BJ)": 3.0, "CCSD(T)": 2.4, "ωB97M-V in C-PCM": 4.6}}], "another_path": {"mechanism": "associative: the centre takes a new group, and the bond breaks afterwards", "points": ["the reactants' complex", {"point": "saddle 3", "what": "Between the two ends of its descents, Si2–O9 forms and H12 moves from O8 to O1.", "unstable_mode_per_cm": "772i", "that_mode_mostly_changes": ["O8–H12", "O1–H12"], "free_energy_at_25_C_kJ_per_mol": {"ωB97M-V": 33.9, "PBE0-D3(BJ)": 38.5, "r²SCAN-D4": 24.7, "LC-ωPBE-D3(BJ)": 41.5, "CCSD(T)": 45.7, "ωB97M-V in C-PCM": 30.2}, "energy_without_thermal_terms_by_ωB97M-V_kJ_per_mol": -41.3, "note": "By ωB97M-V, with the thermal terms, it lies under a neighbouring minimum, and so is no barrier from that side.", "centre": "Si2", "centre's_charge": 1.88, "centre's_neighbours": [{"atoms": "Si2–O6", "group": "O(Si), which leaves", "length_ang": 1.662, "bond_order": 0.66, "charge": -1.03, "hydrogen_bonds_accepted": 0}, {"atoms": "Si2–O1", "group": "O", "length_ang": 1.6, "bond_order": 0.92, "charge": -1.04, "hydrogen_bonds_accepted": 1, "angle_from_the_leaving_atom": 121}, {"atoms": "Si2–F3", "group": "F", "length_ang": 1.713, "bond_order": 0.49, "charge": -0.63, "hydrogen_bonds_accepted": 0, "angle_from_the_leaving_atom": 93}, {"atoms": "Si2–O4", "group": "O(Si)", "length_ang": 1.662, "bond_order": 0.66, "charge": -1.03, "hydrogen_bonds_accepted": 0, "angle_from_the_leaving_atom": 117}, {"atoms": "Si2–O9", "group": "OH₂", "length_ang": 2.083, "bond_order": 0.29, "charge": -0.73, "hydrogen_bonds_accepted": 0, "angle_from_the_leaving_atom": 82}], "other_changing_bonds": [{"atoms": "O1–H12", "length_ang": 1.213, "bond_order": 0.42}, {"atoms": "O8–H12", "length_ang": 1.205, "bond_order": 0.44}]}, {"point": "intermediate 2", "what": "an adduct", "molecules": "Si₃H₉O₄F + OH⁻ + 2 H₂O", "free_energy_at_25_C_kJ_per_mol": {"ωB97M-V": 34.6, "PBE0-D3(BJ)": 38.5, "r²SCAN-D4": 25.4, "LC-ωPBE-D3(BJ)": 41.2, "CCSD(T)": 44.6, "ωB97M-V in C-PCM": 28.2}, "energy_without_thermal_terms_by_ωB97M-V_kJ_per_mol": -49.5, "centre": "Si2", "centre's_charge": 1.9, "centre's_neighbours": [{"atoms": "Si2–O6", "group": "O(Si), which leaves", "length_ang": 1.66, "bond_order": 0.67, "charge": -1.03, "hydrogen_bonds_accepted": 0}, {"atoms": "Si2–O1", "group": "OH", "length_ang": 1.637, "bond_order": 0.79, "charge": -0.95, "hydrogen_bonds_accepted": 0, "angle_from_the_leaving_atom": 120}, {"atoms": "Si2–F3", "group": "F", "length_ang": 1.715, "bond_order": 0.49, "charge": -0.63, "hydrogen_bonds_accepted": 0, "angle_from_the_leaving_atom": 92}, {"atoms": "Si2–O4", "group": "O(Si)", "length_ang": 1.66, "bond_order": 0.67, "charge": -1.03, "hydrogen_bonds_accepted": 0, "angle_from_the_leaving_atom": 119}, {"atoms": "Si2–O9", "group": "OH₂", "length_ang": 1.935, "bond_order": 0.38, "charge": -0.72, "hydrogen_bonds_accepted": 0, "angle_from_the_leaving_atom": 85}]}, {"point": "saddle 4", "what": "Between the two ends of its descents, H20 moves from O9 to O11 and H25 moves from O11 to O8.", "unstable_mode_per_cm": "936i", "that_mode_mostly_changes": ["O8–H25", "O11–H25"], "free_energy_at_25_C_kJ_per_mol": {"ωB97M-V": 33.1, "PBE0-D3(BJ)": 35.0, "r²SCAN-D4": 19.4, "LC-ωPBE-D3(BJ)": 38.1, "CCSD(T)": 44.3, "ωB97M-V in C-PCM": 26.9}, "energy_without_thermal_terms_by_ωB97M-V_kJ_per_mol": -43.0, "note": "By ωB97M-V, with the thermal terms, it lies under a neighbouring minimum, and so is no barrier from that side.", "centre": "Si2", "centre's_charge": 1.9, "centre's_neighbours": [{"atoms": "Si2–O6", "group": "O(Si), which leaves", "length_ang": 1.662, "bond_order": 0.67, "charge": -1.03, "hydrogen_bonds_accepted": 0}, {"atoms": "Si2–O1", "group": "OH", "length_ang": 1.648, "bond_order": 0.77, "charge": -0.94, "hydrogen_bonds_accepted": 0, "angle_from_the_leaving_atom": 120}, {"atoms": "Si2–F3", "group": "F", "length_ang": 1.721, "bond_order": 0.48, "charge": -0.63, "hydrogen_bonds_accepted": 0, "angle_from_the_leaving_atom": 92}, {"atoms": "Si2–O4", "group": "O(Si)", "length_ang": 1.662, "bond_order": 0.67, "charge": -1.03, "hydrogen_bonds_accepted": 0, "angle_from_the_leaving_atom": 120}, {"atoms": "Si2–O9", "group": "OH₂", "length_ang": 1.891, "bond_order": 0.41, "charge": -0.74, "hydrogen_bonds_accepted": 0, "angle_from_the_leaving_atom": 86}], "other_changing_bonds": [{"atoms": "O8–H25", "length_ang": 1.224, "bond_order": 0.43}, {"atoms": "O9–H20", "length_ang": 1.051, "bond_order": 0.61}, {"atoms": "O11–H20", "length_ang": 1.479, "bond_order": 0.23}, {"atoms": "O11–H25", "length_ang": 1.204, "bond_order": 0.44}]}, "intermediate 1", "saddle 2", "the products' complex"], "barrier_at_25_C_kJ_per_mol": {"ωB97M-V": 62.9, "PBE0-D3(BJ)": 66.5, "r²SCAN-D4": 55.1, "LC-ωPBE-D3(BJ)": 65.9, "CCSD(T)": 74.0, "ωB97M-V in C-PCM": 58.1}}, "net_reaction": {"about": "That bond's reaction with the neutral reagent, between separate molecules in the continuum with no explicit water, each at 1 mol/L but for water, which is pure. Against eight measured equilibria, ωB97M-V's net reactions are 28 kJ/mol (109%) too favourable for the four in which HF replaces a borate's OH, and 6 (47%) off on average for the rest.", "smiles": "O + O[Si](F)(O[SiH3])O[SiH3] >> O[SiH3] + O[Si](O)(F)O[SiH3]", "free_energy_at_25_C_kJ_per_mol": {"ωB97M-V": 4.1, "PBE0-D3(BJ)": 5.2, "r²SCAN-D4": 3.2, "LC-ωPBE-D3(BJ)": 7.0, "CCSD(T)": 6.6, "ωB97M-V in C-PCM": 4.3}, "energy_without_thermal_terms_by_ωB97M-V_kJ_per_mol": 18.5}, "starts_in_the_search": 9449, "series": ["Si(OSiH₃)–OSiH₃, with OH or F on the centre, in which what changes is the number of F groups on the centre", "Si(OSiH₃)(OH)F–OSiH₃ with each etchant"], "structures_ang": {"the separate cluster": ["O -0.036 1.935 1.683", "Si -0.696 0.693 0.876", "F -2.232 0.541 1.327", "O 0.033 -0.699 1.204", "Si 0.593 -2.206 0.819", "O -0.705 1.048 -0.687", "Si 0.006 1.162 -2.175", "H 0.151 1.854 2.631", "H -0.295 -3.216 1.436", "H 1.966 -2.336 1.355", "H 0.599 -2.362 -0.654", "H 0.377 2.574 -2.418", "H -0.974 0.709 -3.186", "H 1.213 0.304 -2.208"], "the reactants' complex": ["O -0.852 0.432 -0.347", "Si -0.873 0.517 1.227", "F -2.069 1.471 1.767", "O -1.149 -0.910 1.972", "Si -1.173 -2.546 1.794", "O 0.474 1.171 1.883", "Si 2.040 1.574 1.569", "O 0.883 -1.383 -1.291", "O 0.135 2.400 -1.842", "O 2.268 0.715 -2.569", "O -2.871 -0.798 -1.620", "H -2.130 -0.334 -1.144", "H -1.810 -2.915 0.506", "H -1.955 -3.113 2.917", "H 0.209 -3.082 1.831", "H 2.696 1.875 2.862", "H 2.094 2.771 0.695", "H 2.738 0.447 0.904", "H 0.394 -1.963 -1.894", "H -0.263 1.695 -1.253", "H 0.425 3.098 -1.236", "H 1.587 1.396 -2.368", "H 1.879 -0.098 -2.177", "H 0.206 -0.733 -0.955", "H -2.884 -1.685 -1.231"], "saddle 1": ["O -1.250 0.703 1.696", "Si 0.192 1.332 1.352", "F 0.285 2.453 2.536", "O 1.510 0.445 1.671", "Si 2.413 -0.873 1.269", "O 0.316 2.265 0.032", "Si 0.895 2.350 -1.508", "O -2.875 -1.071 0.522", "O 0.075 -0.542 -0.631", "O -0.806 -2.828 0.103", "O -2.093 -0.110 -1.923", "H -1.760 0.020 1.181", "H 1.667 -2.132 1.484", "H 2.923 -0.797 -0.118", "H 3.575 -0.855 2.192", "H 2.070 1.469 -1.695", "H -0.161 2.015 -2.489", "H 1.313 3.757 -1.724", "H -2.260 -1.843 0.476", "H -1.176 -0.233 -1.458", "H 0.838 -0.629 -1.217", "H -0.370 -1.935 -0.188", "H -0.320 -3.107 0.893", "H -2.817 -0.699 -0.391", "H -2.186 0.843 -2.064"], "intermediate 1": ["O -0.192 -0.440 1.797", "Si 0.535 0.422 0.545", "F 1.073 1.619 1.729", "O -0.018 -0.748 -0.621", "Si 0.873 -1.823 -1.479", "O 2.135 0.109 0.161", "Si 3.594 0.636 0.697", "O -2.783 1.845 -1.391", "O -2.709 -0.941 -1.171", "O -0.290 1.653 -0.259", "O -2.805 -1.408 1.600", "H -0.076 -0.013 2.659", "H -0.092 -2.672 -2.227", "H 1.766 -1.175 -2.473", "H 1.687 -2.717 -0.616", "H 3.788 0.351 2.141", "H 4.627 -0.102 -0.072", "H 3.778 2.089 0.459", "H -3.337 2.285 -0.730", "H -2.939 0.005 -1.302", "H -1.737 -0.901 -1.003", "H -1.886 1.794 -0.977", "H -0.170 2.512 0.172", "H -1.883 -1.093 1.724", "H -2.942 -1.288 0.634"], "saddle 2": ["O 0.353 1.832 1.065", "Si -0.396 1.912 -0.382", "F -0.526 3.556 -0.440", "O 0.524 1.668 -1.713", "Si 2.057 1.719 -2.303", "O -0.416 -0.442 -0.279", "Si -0.204 -1.316 -1.626", "O -2.007 1.627 -0.544", "O -2.132 -1.238 1.586", "O 1.356 -0.637 1.683", "O -0.393 -1.668 3.637", "H 0.725 0.972 1.376", "H 2.529 3.125 -2.367", "H 2.973 0.942 -1.434", "H 2.043 1.141 -3.665", "H 1.204 -1.287 -2.125", "H -1.069 -0.863 -2.756", "H -0.534 -2.754 -1.387", "H -2.210 0.679 -0.501", "H -2.601 -2.014 1.246", "H -1.499 -0.971 0.853", "H 0.737 -0.753 0.910", "H 0.861 -1.018 2.442", "H -1.092 -1.594 2.937", "H -0.283 -2.619 3.784"], "the products' complex": ["O -2.443 -0.002 0.338", "Si -1.365 0.623 -0.713", "F -2.178 1.815 -1.470", "O -1.122 -0.479 -1.900", "Si -0.021 -1.131 -2.932", "O 1.812 -0.665 0.134", "Si 1.307 -1.987 0.974", "O 0.261 1.655 2.493", "O -0.018 1.175 -0.090", "O -1.713 -0.158 2.924", "O 1.551 2.642 -1.719", "H -2.180 -0.099 1.293", "H -0.701 -1.399 -4.222", "H 1.107 -0.194 -3.154", "H 0.495 -2.406 -2.379", "H 2.248 -3.093 0.673", "H -0.069 -2.386 0.577", "H 1.306 -1.745 2.442", "H 0.157 1.553 1.501", "H 1.141 0.086 0.045", "H -0.018 2.561 2.691", "H -0.963 0.491 2.894", "H -1.307 -1.006 3.161", "H 0.968 2.110 -1.113", "H 1.745 2.037 -2.450"], "saddle 3": ["O 0.704 -0.825 1.069", "Si 0.662 -0.129 -0.371", "F 2.229 -0.595 -0.886", "O 0.984 1.492 -0.539", "Si 2.276 2.355 -1.074", "O -0.084 -0.879 -1.654", "Si 0.462 -1.712 -2.961", "O -1.014 -0.829 2.771", "O -1.267 0.579 -0.026", "O -1.345 1.770 2.435", "O -2.818 -1.454 0.944", "H -0.150 -0.833 1.929", "H 2.609 2.016 -2.480", "H 1.902 3.789 -1.004", "H 3.474 2.135 -0.226", "H -0.729 -2.103 -3.755", "H 1.347 -0.875 -3.807", "H 1.191 -2.942 -2.564", "H -0.708 -1.326 3.542", "H -1.887 -0.167 0.179", "H -1.293 1.146 0.787", "H -1.199 0.829 2.745", "H -0.530 2.243 2.661", "H -2.204 -1.366 1.731", "H -2.613 -2.318 0.556"], "intermediate 2": ["O 0.835 -0.780 1.027", "Si 0.628 -0.106 -0.451", "F 2.217 -0.524 -0.943", "O 0.906 1.515 -0.671", "Si 2.190 2.409 -1.176", "O -0.061 -0.988 -1.677", "Si 0.528 -1.934 -2.887", "O -1.021 -0.733 2.850", "O -1.185 0.432 -0.044", "O -1.325 1.740 2.259", "O -2.549 -1.591 0.985", "H 0.112 -0.765 1.742", "H 2.585 2.053 -2.562", "H 1.766 3.830 -1.149", "H 3.360 2.243 -0.278", "H -0.640 -2.459 -3.634", "H 1.380 -1.154 -3.818", "H 1.309 -3.078 -2.355", "H -0.814 -1.147 3.699", "H -1.780 -0.337 0.212", "H -1.236 1.059 0.739", "H -0.522 2.241 2.466", "H -1.181 0.808 2.656", "H -3.476 -1.382 1.176", "H -2.027 -1.352 1.833"], "saddle 4": ["O 0.960 -0.736 1.022", "Si 0.677 -0.064 -0.456", "F 2.275 -0.443 -0.968", "O 0.928 1.562 -0.689", "Si 2.196 2.465 -1.220", "O 0.009 -0.980 -1.672", "Si 0.627 -1.915 -2.875", "O -1.054 -0.878 2.816", "O -1.101 0.400 -0.009", "O -1.161 1.718 2.351", "O -2.431 -1.517 0.940", "H 0.234 -0.787 1.702", "H 2.578 2.104 -2.607", "H 1.756 3.881 -1.200", "H 3.380 2.322 -0.336", "H -0.526 -2.486 -3.613", "H 1.448 -1.117 -3.817", "H 1.446 -3.030 -2.337", "H -1.023 -1.482 3.570", "H -1.711 -0.403 0.285", "H -1.153 1.037 0.754", "H -1.163 0.790 2.725", "H -2.017 2.099 2.596", "H -3.355 -1.270 1.089", "H -1.819 -1.273 1.947"]}, "run_times": ["search by a learned potential (OrbMol-v2) plus a model of solvation (25 atoms): 647 s on 32 vCPUs (AMD EPYC).", "convergence of saddles, with the descents to their ends, by B3LYP-D4 in C-PCM water, in PySCF, 4 runs (25 atoms): 466 to 603 s each on 8 vCPUs (AMD EPYC, Intel Xeon).", "relaxation of the lowest candidates by B3LYP-D4 in C-PCM water, in PySCF, 4 runs (25 atoms): 297 to 461 s each on 8 vCPUs (AMD EPYC, Intel Xeon).", "vibrations by B3LYP-D4 in C-PCM water, in PySCF, 9 runs (14 to 25 atoms): 130 to 869 s each on 16 vCPUs (AMD EPYC, Intel Xeon).", "search by a learned potential (OrbMol-v2) plus a model of solvation, 3 runs (11 to 14 atoms): 97 to 298 s each on 16 vCPUs (AMD EPYC).", "relaxation of the lowest candidates by B3LYP-D4 in C-PCM water, in PySCF, 5 runs (3 to 14 atoms): 17 to 327 s each on 4 vCPUs (AMD EPYC).", "vibrations by B3LYP-D4 in C-PCM water, in PySCF, 4 runs (3 to 11 atoms): 7 to 245 s each on 4 vCPUs (AMD EPYC).", "search by a learned potential (OrbMol-v2) plus a model of solvation, 2 runs (3 to 6 atoms): 10 to 18 s each on 4 vCPUs (AMD EPYC).", "def2-TZVPD single points in PySCF, in four functionals in SMD water, and in ωB97M-V also in C-PCM and a vacuum, 13 runs (3 to 25 atoms): 18 to 1,071 s each on 4 vCPUs (AMD EPYC, Intel Xeon)."]}